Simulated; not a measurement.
{"formula": "Mn3Ge", "space_group": "Pm-3m", "property": "shifts of the vibrations at Γ with pressure", "method": {"name": "harmonic modes at Γ, from force constants by displacements in r²SCAN, in cells with 2% less and more volume, with the shape and atoms relaxed, in the same magnetic order", "program": "The DFT code, with our own scripts for the modes and their slopes", "known_error": "In our only test on a metal, Sb, the slope was nearly twice the measured one, while in 14 insulators without moments, half of 62 measured slopes, all under 10 cm⁻¹ per GPa, were met within 0.4."}, "notes": ["A Grüneisen parameter is −d ln ν/d ln V, and a slope is that times the frequency over the bulk modulus, both at zero pressure and 0 K.", "The magnetic order lowers the symmetry, and so splits some lines. Their means are given.", "In our tests, two codes' Grüneisen parameters differed by up to 0.15 for lines above 170 cm⁻¹, and mostly by up to 0.4 for those from 90 to 150, and none under 90 was compared.", "The k-points can move a metal's low modes far: in our tests a denser mesh raised one by half in one metal, and made a large imaginary one real in another.", "The remaining notes are on the crystal's structure and ground state.", "A real form can lie above another if it is made at high pressure or temperature. DFT can also misrank two forms, as r²SCAN puts rutile above anatase, and hcp Co above bcc.", "A non-collinear magnetic order, of which none was calculated, may be lower.", "r²SCAN can give a metal moments that are too large, or that the real one lacks, and can choose the wrong order.", "r²SCAN's large moments on Mn made several metals' volumes over 5% too large in our tests."], "caution": "Some of these results are doubtful; see the notes after them.", "structure": {"cell": {"a": 3.809}, "sites": [["Mn", "3c", 0, 0.5, 0.5], ["Ge", "1a", 0, 0, 0]], "relaxed_in": "r²SCAN", "starting_structure": "a calculated one from the Materials Project"}, "values": {"highest_mode_slope_cm-1_per_GPa": 5.5, "highest_mode_gruneisen_parameter": 1.71, "least_gruneisen_parameter_of_modes_from_50_cm-1": 1.48, "modes": [{"frequency_cm-1": 185, "symmetry": "T1u", "allowed_in": "infrared", "gruneisen_parameter": 1.48, "slope_cm-1_per_GPa": 3.3, "kinetic_energy_and_motion": "Ge 60%, Mn 40%"}, {"frequency_cm-1": 207, "symmetry": "T2u", "allowed_in": "neither Raman nor infrared", "gruneisen_parameter": 1.66, "slope_cm-1_per_GPa": 4.1, "kinetic_energy_and_motion": "Mn 100%"}, {"frequency_cm-1": 273, "symmetry": "T1u", "allowed_in": "infrared", "gruneisen_parameter": 1.71, "slope_cm-1_per_GPa": 5.5, "kinetic_energy_and_motion": "Mn 90%"}], "bulk_modulus_GPa": 84}, "measured": ["Measured on Mn3Ge (hexagonal, P63/mmc): bulk modulus 66 GPa (resonant ultrasound spectroscopy).", "Measured on Mn3Ge (hexagonal kagome, antiferromagnetic, P63/mmc): bulk modulus 65.9 GPa (single crystal, 300 K, resonant ultrasound spectroscopy)."], "ground_state": {"method": "r²SCAN", "program": "dft", "energy_above_hull_meV_per_atom": 21, "magnetic_order": "antiferromagnetic"}, "notes_on_the_results": {"notes": ["If it's really a metal, free electrons largely hide the infrared lines.", "A separate calculation of its harmonic spectrum, by frozen waves, found no imaginary mode at its own wavevectors.", "The remaining notes are on the crystal's structure and ground state.", "Another structure of this formula, one from our own calculations in space group I4/mmm, lies 15 meV per atom below the crystal.", "In its magnetic order, a distortion strains the crystal by up to 1.4% and shifts atoms by up to 0.07 Å, which is averaged out in the structure that is given."]}, "run_times": {"this_property": ["r²SCAN relaxation in a fixed cell, 5 runs (8 atoms, 810 k-points, spin-polarised): from 10 s (1 step) to 21 s (4 steps) on 16 vCPUs (AMD EPYC), summing to 76 s.", "r²SCAN finite-difference Γ-point phonons with their ground state, 3 runs (8 atoms, 810 k-points, spin-polarised): 8.7 to 9.7 min each on 16 vCPUs (AMD EPYC), summing to 28 min.", "Together these used 7.7 vCPU-hours."]}}